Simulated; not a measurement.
{"formula": "C10H8I3N2Sb", "space_group": "P-1", "property": "Bader charges", "method": {"name": "r²SCAN+rVV10, with Bader's analysis of the density", "program": "our DFT code", "known_error": "In our tests on over 100 crystals, our DFT code's and VASP's mean charges of an element differed by 0.01 e in the median, and by about 0.3 e at most, in perchlorates, where our DFT code's match a calculation with all the electrons."}, "notes": ["Sites are numbered by element in the order of the structure's list, and are given only where an element's atoms differ by 0.05 e or more.", "A Bader charge is not an oxidation state: in a salt it's usually smaller, and in an alloy it also counts how the atoms share the space.", "Our own script averages the atoms' charges, and gives any maximum of the density on a bond between two like atoms of a non-metal or metalloid to those atoms.", "The values leave out spin–orbit coupling.", "The remaining notes are on the crystal's structure and ground state.", "The gap in r²SCAN+rVV10 is typically 20 to 30% too narrow, by our tests.", "With spin–orbit coupling a gap in r²SCAN+rVV10 is usually too narrow, so it needn't be nearer the real one than the gap without."], "values": {"mean_charges_e": {"N": -1.36, "H": 0.09, "Sb": 1.28, "C": 0.21, "I": -0.46}, "charges_of_unlike_sites_e": {"C1": 0.53, "C2": -0.01, "C3": 0.52, "C4": 0.53, "C5": -0.02, "C6": -0.01, "C7": -0.01, "C8": 0.54, "C9": -0.01, "C10": 0.0, "I1": -0.47, "I2": -0.52, "I3": -0.38}, "mean_basin_volumes_Å3": {"N": 14.3, "H": 6.4, "Sb": 22.4, "C": 10.6, "I": 50.1}}, "structure": {"cell": {"a": 7.597, "b": 10.021, "c": 10.783, "alpha": 117.72, "beta": 90.38, "gamma": 95.56}, "sites": [["N", "2i", 0.1361, 0.1234, 0.2861], ["N", "2i", 0.2725, 0.3111, 0.7473], ["H", "2i", 0.068, 0.7641, 0.7326], ["H", "2i", 0.095, 0.3359, 0.6155], ["H", "2i", 0.1297, 0.4493, 0.271], ["H", "2i", 0.2939, 0.5303, 0.588], ["H", "2i", 0.319, 0.5083, 0.1394], ["H", "2i", 0.3564, 0.0261, 0.3051], ["H", "2i", 0.4292, 0.7715, 0.6898], ["H", "2i", 0.4668, 0.3003, 0.8763], ["Sb", "2i", 0.0546, 0.0979, 0.7367], ["C", "2i", 0.0746, 0.2406, 0.279], ["C", "2i", 0.186, 0.3589, 0.2804], ["C", "2i", 0.226, 0.3749, 0.6686], ["C", "2i", 0.3113, 0.1227, 0.2995], ["C", "2i", 0.3376, 0.4835, 0.654], ["C", "2i", 0.3692, 0.3571, 0.2898], ["C", "2i", 0.4309, 0.2378, 0.3034], ["C", "2i", 0.4329, 0.3543, 0.8139], ["C", "2i", 0.4469, 0.5388, 0.1964], ["C", "2i", 0.4934, 0.4722, 0.2784], ["I", "2i", 0.1417, 0.7085, 0.0293], ["I", "2i", 0.242, 0.8614, 0.4801], ["I", "2i", 0.288, 0.0599, 0.9177]], "relaxed_in": "r²SCAN+rVV10", "starting_structure": "a measured one from the Crystallography Open Database"}, "ground_state": {"method": "r²SCAN+rVV10", "program": "our DFT code", "energy_above_hull_meV_per_atom": 220, "magnetic_order": "none"}, "run_times": {"this_property": ["Our DFT code, r²SCAN+rVV10 single point with Bader charges (48 atoms, 60 k-points): 45 s on 16 vCPUs (AMD EPYC)."]}}